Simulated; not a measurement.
{"subject": "A step of wet etching: the Si–Ge bond of Si(OSiH₃)(GeH₃)₂–GeH₃, attacked in water by peracetic acid, as an oxidant, with 3 further water molecules", "context": "The cluster is a free molecule that stands for one site of SiGe under its native oxide, with no lattice to hold it. The etchant is met in mixtures of HF, H₂O₂ and acetic acid. Clusters and etchants are crossed systematically, so this needn't be a workable etch, and one step's rate isn't a film's etch rate.", "cluster_smiles": "[SiH3]O[Si:1]([GeH3])([GeH3])[GeH3:2]", "etchant_smiles": "[OH:3][O:4]C(C)=O", "numbered_atoms": "1 is the centre, 2 leaves it, and 3 or an atom like it attacks, and parts from 4. Protons on N, O, S and halogens are free to move, so the names are of the starting forms.", "total_charge": 0, "method": {"search": "A learned potential (OrbMol-v2), with a correction for the solvent that we fitted to DFT, searched at random for the complexes, intermediates and saddles, with protons passing directly or by way of the other molecules. It kept only paths on which the named etchant breaks the named bond, though a water may bind the centre too, and which leave the cluster's other bonds whole. So an attack by another of the molecules, on another bond or on a capping group may be faster. Most of that search ran on a quicker network that we taught to copy the potential, which then refined the lowest. All structures are closed shells, so no path by way of radicals, or of the solid's own electrons and holes, was searched.", "structures_and_vibrations": "B3LYP-D4 in PySCF, in a C-PCM continuum of water with SMD's radii (but at least 2 Å for metals), then converged the lowest candidates, followed each saddle downhill to both its ends by relaxations in short steps, and gave the vibrations, by differences of its forces. Its basis is def2-SVP on H to F, and def2-TZVP on heavier atoms without the main groups' f functions, with diffuse functions on N, chalcogens and halogens. Every structure, vibration and energy here is from DFT or beyond. ", "energies": "Final energies are single points by PySCF, in the def2-TZVPD basis with density fitting, in SMD's continuum of water at 25 °C, with SMD18's radii for Br and I and at least 2 Å for each metal. Elements past Kr have def2's scalar-relativistic core potentials, and there is no other relativity, no spin–orbit coupling and no counterpoise correction. The second continuum is C-PCM, with 1.2 times the van der Waals radii (1.32 Å for H, and at least 2.4 Å for metals) and no surface tensions. The values in a vacuum are on the same structures. There most ions with two or more negative charges don't bind their last electrons, which only the basis holds in. CCSD(T) is a composite estimate of its basis limit in a vacuum, with ωB97M-V's solvation energy added: Hartree–Fock in quadruple zeta, MP2's correlation extrapolated from triple and quadruple zeta (both by PySCF), and Psi4's DLPNO-CCSD(T) less its local MP2 in triple zeta, with its normal cut-offs, but for a tight one on pairs and looser ones on triples. The bases are jun-cc-pV(n+d)Z for H, B to F and Al to Cl, cc-pwCVnZ for the d block, and aug-cc-pwCVnZ less its highest diffuse shell for the heavier p block, with core potentials from Cu on. The d block's outer cores and the heavier p block's d shells are correlated, and other cores are frozen. On 14 small reactions of ours, the local approximation was 0.014 eV (0.6% of their mean size) from canonical CCSD(T) on average, and at most 0.04 eV (3%), and bound every complex a little too weakly.", "charges_and_bond_orders": "Charges, Wiberg's bond orders (both in intrinsic atomic orbitals) and frontier levels are ωB97M-V's in SMD. Atoms are numbered by their lines in that point's own structure, and angles are in degrees.", "free_energies": "A free energy adds to each method's energy the zero-point and thermal terms of a rigid rotor and harmonic oscillator, with Grimme's free-rotor entropy for soft modes, at 1 mol/L. Each state is the lowest arrangement that was found for it, with no symmetry number or entropy of conformers, so values are for one bond. Changes of conformer and of hydrogen bonds, the moves of protons away from an intermediate's centre or within the reactants' and products' complexes, and a metal's uptake of water are all taken to be fast.", "barriers_and_rates": "The barrier is the largest rise in free energy along the path, from the separate reactants, their complex, or any intermediate that is reached before that rise's top. B3LYP-D4, with estimated thermal terms, judges which minima off the path are so reached. But where such a minimum seemed deep enough to raise the barrier, and its way in lay within about 30 kJ/mol of that top, ωB97M-V at 25 °C settles it for all methods. Every method's barrier is along the path that is lowest by ωB97M-V, which needn't be its own lowest. Rates are Eyring's, with no tunnelling or recrossing. The continuum is that of pure water at 25 °C at every temperature, which is a rough stand-in for a hot or concentrated bath, and its own entropy is counted in the energy. Bringing molecules together costs a gas's entropy here, so a barrier from the separate reactants probably grows too fast with temperature, by roughly 15 kJ/mol in 100 K, and these rates give no reliable activation energy."}, "known_errors": "These calculations missed their check against measurements, in every method. On 31 measured rates of molecules in water, ωB97M-V's barriers are 13 kJ/mol (17%) off on average, which is over a hundredfold in rate. It orders 49 of 53 clearly different pairs of molecules' rates rightly, but its differences are about as far off as the measured ones are large. Against 19 etch rates of Si, Ge and their compounds, each taken as one site's barrier, it's 27 kJ/mol (30%) off, and orders only 16 of 21 clear pairs rightly, so it doesn't predict selectivities. Its 22 activation energies are 30 kJ/mol (51%) too low on average. No molecule tested an oxidation, fluoride's attack on Si, or any bond of Si or Ge but Si–O, and nothing tested HfO₂, ZrO₂, a low-k film or any III–V compound but AlN. For bonds of Ge, ωB97M-V rightly makes SiGe slower than Si in TMAH, but with a barrier 40 kJ/mol (46%) too high. That of Ge in H₂O₂ is 57 (83%) too high, which wrongly makes it slower than Si there, though it really etches far faster. In our oxidations by peroxides, ωB97M-V is on average 14 kJ/mol (about 12% of the barrier) above CCSD(T) at 100 highest saddles whose O–O is over 1.7 Å, by up to 49, but on average level with it at 292 shorter ones. So a barrier with a long O–O is probably too high, and its choice between two mechanisms with unlike O–O lengths is unreliable. The products' complex is the lowest oxidised form that was found, which may lie further steps beyond the last saddle. In our own tests, three new searches in place of the one, with an earlier and less thorough way of following them up, moved 102 barriers by 4 kJ/mol (6%) on average, 13 of them by over 10, and by at most 26. Converging and vibrating the structures again in a triple-zeta basis on every atom moved 21 smaller cases' barriers by 1.2 kJ/mol (1.4%) on average, and by at most 4. The forces leave out the grid's response. Adding it, on a finer grid, moved 34 structures' free energies by 0.3 kJ/mol on average (0.4% of a typical barrier), and by at most 3.", "separate_reactants": {"about": "The zero of every level is the cluster alone at 1 mol/L, and the etchant together with its waters at 1 mol/L, each in the continuum.", "cluster": {"centre": "Si3", "centre's_charge": 0.62, "centre's_neighbours": [{"atoms": "Si3–Ge6", "group": "GeH₃, which leaves", "length_ang": 2.398, "bond_order": 0.95, "charge": 0.2}, {"atoms": "Si3–O2", "group": "O(Si)", "length_ang": 1.664, "bond_order": 0.72, "charge": -1.0, "hydrogen_bonds_accepted": 0, "angle_from_the_leaving_atom": 110}, {"atoms": "Si3–Ge4", "group": "GeH₃", "length_ang": 2.397, "bond_order": 0.95, "charge": 0.2, "angle_from_the_leaving_atom": 109}, {"atoms": "Si3–Ge5", "group": "GeH₃", "length_ang": 2.392, "bond_order": 0.96, "charge": 0.22, "angle_from_the_leaving_atom": 110}], "highest_filled_eV": -9.113, "lowest_empty_eV": 0.931}, "etchant_with_its_waters": {"molecules": "C₂H₄O₃ + 3 H₂O", "highest_filled_eV": -11.032}}, "mechanism": "oxidation in one step", "lowest_path_found": [{"point": "the reactants' complex", "molecules": "Ge₃Si₂H₁₂O + C₂H₄O₃ + 3 H₂O", "free_energy_at_25_C_kJ_per_mol": {"ωB97M-V": 23.2, "PBE0-D3(BJ)": 24.0, "r²SCAN-D4": 25.6, "LC-ωPBE-D3(BJ)": 21.7, "ωB97M-V in C-PCM": 33.5}, "energy_without_thermal_terms_by_ωB97M-V_kJ_per_mol": -39.5, "centre": "Si3", "centre's_charge": 0.58, "centre's_neighbours": [{"atoms": "Si3–Ge6", "group": "GeH₃, which leaves", "length_ang": 2.397, "bond_order": 0.95, "charge": 0.21}, {"atoms": "Si3–O2", "group": "O(Si)", "length_ang": 1.683, "bond_order": 0.7, "charge": -0.98, "hydrogen_bonds_accepted": 1, "angle_from_the_leaving_atom": 108}, {"atoms": "Si3–Ge4", "group": "GeH₃", "length_ang": 2.398, "bond_order": 0.95, "charge": 0.21, "angle_from_the_leaving_atom": 109}, {"atoms": "Si3–Ge5", "group": "GeH₃", "length_ang": 2.395, "bond_order": 0.96, "charge": 0.23, "angle_from_the_leaving_atom": 109}]}, {"point": "saddle 1", "what": "Between the two ends of its descents, Si3–O7 forms, Ge6–O7 forms, Si3–Ge6 breaks, O7–O8 breaks and H27 moves from O7 to O14.", "unstable_mode_per_cm": "499i", "that_mode_mostly_changes": ["O7–O8", "Ge6–O7"], "free_energy_at_25_C_kJ_per_mol": {"ωB97M-V": 98.7, "PBE0-D3(BJ)": 89.9, "r²SCAN-D4": 59.5, "LC-ωPBE-D3(BJ)": 117.8, "ωB97M-V in C-PCM": 115.6}, "energy_without_thermal_terms_by_ωB97M-V_kJ_per_mol": 37.5, "centre": "Si3", "centre's_charge": 0.78, "centre's_neighbours": [{"atoms": "Si3–Ge6", "group": "GeH₃, which leaves", "length_ang": 2.488, "bond_order": 0.73, "charge": 0.21}, {"atoms": "Si3–O2", "group": "O(Si)", "length_ang": 1.746, "bond_order": 0.54, "charge": -1.03, "hydrogen_bonds_accepted": 0, "angle_from_the_leaving_atom": 89}, {"atoms": "Si3–Ge4", "group": "GeH₃", "length_ang": 2.406, "bond_order": 0.92, "charge": 0.16, "angle_from_the_leaving_atom": 121}, {"atoms": "Si3–Ge5", "group": "GeH₃", "length_ang": 2.4, "bond_order": 0.93, "charge": 0.19, "angle_from_the_leaving_atom": 121}, {"atoms": "Si3–O7", "group": "O(O)", "length_ang": 1.841, "bond_order": 0.47, "charge": -0.51, "hydrogen_bonds_accepted": 1, "angle_from_the_leaving_atom": 72}], "other_changing_bonds": [{"atoms": "Ge6–O7", "length_ang": 2.599, "bond_order": 0.15}, {"atoms": "O7–O8", "length_ang": 1.635, "bond_order": 0.73}, {"atoms": "O7–H27", "length_ang": 1.548, "bond_order": 0.17}, {"atoms": "O14–H27", "length_ang": 1.025, "bond_order": 0.66}]}, {"point": "the products' complex", "molecules": "Ge₃Si₂H₁₂O₂ + C₂H₄O₂ + 3 H₂O", "free_energy_at_25_C_kJ_per_mol": {"ωB97M-V": -430.2, "PBE0-D3(BJ)": -407.5, "r²SCAN-D4": -412.6, "LC-ωPBE-D3(BJ)": -426.2, "ωB97M-V in C-PCM": -417.0}, "energy_without_thermal_terms_by_ωB97M-V_kJ_per_mol": -498.2, "centre": "Si3", "centre's_charge": 1.12, "centre's_neighbours": [{"atoms": "Si3–Ge6", "group": "GeH₃(O), which leaves", "length_ang": 3.174, "bond_order": 0, "charge": 0.81}, {"atoms": "Si3–O2", "group": "O(Si)", "length_ang": 1.647, "bond_order": 0.72, "charge": -1.0, "hydrogen_bonds_accepted": 0}, {"atoms": "Si3–Ge4", "group": "GeH₃", "length_ang": 2.403, "bond_order": 0.9, "charge": 0.14}, {"atoms": "Si3–Ge5", "group": "GeH₃", "length_ang": 2.395, "bond_order": 0.93, "charge": 0.19}, {"atoms": "Si3–O7", "group": "O(Ge)", "length_ang": 1.648, "bond_order": 0.77, "charge": -0.95, "hydrogen_bonds_accepted": 1}]}], "barrier": {"at_25_C_kJ_per_mol": {"ωB97M-V": 98.7, "PBE0-D3(BJ)": 89.9, "r²SCAN-D4": 59.5, "LC-ωPBE-D3(BJ)": 117.8, "ωB97M-V in C-PCM": 115.6}, "range_over_the_methods_kJ_per_mol": 58.3, "that_range_as_percent_of_ωB97M-V's_barrier": 59, "by_ωB97M-V_it_runs": "from the separate reactants to saddle 1", "its_parts_by_ωB97M-V_kJ_per_mol": {"energy_in_a_vacuum": 64.6, "the_continuum": -27.1, "zero_point_energy": 2.0, "thermal_enthalpy": -0.6, "minus_T_times_entropy": 59.8}, "the_same_rise_by_the_structures'_B3LYP-D4_kJ_per_mol": 88.6}, "rates": [{"celsius": 25, "barrier_by_ωB97M-V_kJ_per_mol": 98.7, "log10_of_the_rate_per_second_with_1_mol_per_L_of_etchant": {"ωB97M-V": -4.5, "PBE0-D3(BJ)": -3.0, "r²SCAN-D4": 2.4, "LC-ωPBE-D3(BJ)": -7.8, "ωB97M-V in C-PCM": -7.5}, "log10_of_the_dilute_rate_constant_from_the_separate_reactants_by_ωB97M-V_L_per_mol_s": -4.5}, {"celsius": 80, "barrier_by_ωB97M-V_kJ_per_mol": 109.9, "log10_of_the_rate_per_second_with_1_mol_per_L_of_etchant": {"ωB97M-V": -3.4, "PBE0-D3(BJ)": -2.1, "r²SCAN-D4": 2.4, "LC-ωPBE-D3(BJ)": -6.2, "ωB97M-V in C-PCM": -5.9}}], "another_path": {"mechanism": "oxidation in several steps", "points": ["the reactants' complex", {"point": "saddle 2", "what": "Between the two ends of its descents, Si3–O7 forms and H27 moves from O7 to O14.", "unstable_mode_per_cm": "64i", "that_mode_mostly_changes": ["O7–H27"], "free_energy_at_25_C_kJ_per_mol": {"ωB97M-V": 83.8, "PBE0-D3(BJ)": 86.6, "r²SCAN-D4": 77.8, "LC-ωPBE-D3(BJ)": 90.5, "ωB97M-V in C-PCM": 105.7}, "energy_without_thermal_terms_by_ωB97M-V_kJ_per_mol": 19.1, "centre": "Si3", "centre's_charge": 0.72, "centre's_neighbours": [{"atoms": "Si3–Ge6", "group": "GeH₃, which leaves", "length_ang": 2.409, "bond_order": 0.9, "charge": 0.2}, {"atoms": "Si3–O2", "group": "O(Si)", "length_ang": 1.785, "bond_order": 0.5, "charge": -1.05, "hydrogen_bonds_accepted": 0, "angle_from_the_leaving_atom": 89}, {"atoms": "Si3–Ge4", "group": "GeH₃", "length_ang": 2.402, "bond_order": 0.92, "charge": 0.17, "angle_from_the_leaving_atom": 122}, {"atoms": "Si3–Ge5", "group": "GeH₃", "length_ang": 2.412, "bond_order": 0.92, "charge": 0.17, "angle_from_the_leaving_atom": 120}, {"atoms": "Si3–O7", "group": "O(O)", "length_ang": 1.911, "bond_order": 0.41, "charge": -0.55, "hydrogen_bonds_accepted": 0, "angle_from_the_leaving_atom": 82}], "other_changing_bonds": [{"atoms": "O7–H27", "length_ang": 2.586, "bond_order": 0}]}, {"point": "intermediate 1", "what": "an adduct", "molecules": "Ge₃Si₂C₂H₁₅O₄⁻ + H₃O⁺ + 2 H₂O", "free_energy_at_25_C_kJ_per_mol": {"ωB97M-V": 76.6, "PBE0-D3(BJ)": 80.5, "r²SCAN-D4": 69.9, "LC-ωPBE-D3(BJ)": 79.3, "ωB97M-V in C-PCM": 96.5}, "energy_without_thermal_terms_by_ωB97M-V_kJ_per_mol": 8.9, "centre": "Si3", "centre's_charge": 0.65, "centre's_neighbours": [{"atoms": "Si3–Ge6", "group": "GeH₃, which leaves", "length_ang": 2.427, "bond_order": 0.9, "charge": 0.19}, {"atoms": "Si3–O2", "group": "O(Si)", "length_ang": 1.81, "bond_order": 0.49, "charge": -1.02, "hydrogen_bonds_accepted": 1, "angle_from_the_leaving_atom": 92}, {"atoms": "Si3–Ge4", "group": "GeH₃", "length_ang": 2.411, "bond_order": 0.93, "charge": 0.19, "angle_from_the_leaving_atom": 134}, {"atoms": "Si3–Ge5", "group": "GeH₃", "length_ang": 2.406, "bond_order": 0.94, "charge": 0.19, "angle_from_the_leaving_atom": 113}, {"atoms": "Si3–O7", "group": "O(O)", "length_ang": 1.955, "bond_order": 0.39, "charge": -0.52, "hydrogen_bonds_accepted": 1, "angle_from_the_leaving_atom": 79}]}, {"point": "saddle 3", "what": "Between the two ends of its descents, Ge6–O7 forms, Si3–Ge6 breaks and O7–O8 breaks.", "unstable_mode_per_cm": "474i", "that_mode_mostly_changes": ["O7–O8", "Ge6–O7"], "free_energy_at_25_C_kJ_per_mol": {"ωB97M-V": 99.6, "PBE0-D3(BJ)": 91.2, "r²SCAN-D4": 60.7, "LC-ωPBE-D3(BJ)": 115.5, "ωB97M-V in C-PCM": 119.8}, "energy_without_thermal_terms_by_ωB97M-V_kJ_per_mol": 38.1, "centre": "Si3", "centre's_charge": 0.75, "centre's_neighbours": [{"atoms": "Si3–Ge6", "group": "GeH₃(O), which leaves", "length_ang": 2.508, "bond_order": 0.72, "charge": 0.22}, {"atoms": "Si3–O2", "group": "O(Si)", "length_ang": 1.785, "bond_order": 0.51, "charge": -1.01, "hydrogen_bonds_accepted": 1, "angle_from_the_leaving_atom": 90}, {"atoms": "Si3–Ge4", "group": "GeH₃", "length_ang": 2.406, "bond_order": 0.92, "charge": 0.17, "angle_from_the_leaving_atom": 135}, {"atoms": "Si3–Ge5", "group": "GeH₃", "length_ang": 2.405, "bond_order": 0.93, "charge": 0.17, "angle_from_the_leaving_atom": 112}, {"atoms": "Si3–O7", "group": "O(Ge)(O)", "length_ang": 1.815, "bond_order": 0.51, "charge": -0.53, "hydrogen_bonds_accepted": 1, "angle_from_the_leaving_atom": 69}], "other_changing_bonds": [{"atoms": "Ge6–O7", "length_ang": 2.521, "bond_order": 0.17}, {"atoms": "O7–O8", "length_ang": 1.629, "bond_order": 0.74}]}, "the products' complex"], "barrier_at_25_C_kJ_per_mol": {"ωB97M-V": 99.6, "PBE0-D3(BJ)": 91.2, "r²SCAN-D4": 77.8, "LC-ωPBE-D3(BJ)": 115.5, "ωB97M-V in C-PCM": 119.8}}, "net_reaction": {"about": "That bond's reaction with the neutral reagent, between separate molecules in the continuum with no explicit water, each at 1 mol/L but for water, which is pure. The path's own products may differ from these, as by taking up water. Against eight measured equilibria, ωB97M-V's net reactions are 28 kJ/mol (109%) too favourable for the four in which HF replaces a borate's OH, and 6 (47%) off on average for the rest.", "smiles": "CC(=O)OO + [SiH3]O[Si]([GeH3])([GeH3])[GeH3] >> CC(=O)O + [SiH3]O[Si]([GeH3])([GeH3])[O][GeH3]", "free_energy_at_25_C_kJ_per_mol": {"ωB97M-V": -450.1, "PBE0-D3(BJ)": -425.1, "r²SCAN-D4": -429.7, "LC-ωPBE-D3(BJ)": -444.5, "CCSD(T)": -452.8, "ωB97M-V in C-PCM": -445.2}, "energy_without_thermal_terms_by_ωB97M-V_kJ_per_mol": -455.6}, "starts_in_the_search": 7115, "series": ["Si–GeH₃, with GeH₃ or OSiH₃ on the centre, in which what changes is the number of OSiH₃ groups on the centre", "Si(OSiH₃)(GeH₃)₂–GeH₃ with each etchant"], "structures_ang": {"the separate cluster": ["Si 1.829 0.213 2.210", "O 1.259 -0.197 0.722", "Si -0.044 -0.115 -0.310", "Ge -0.592 2.180 -0.731", "Ge 0.579 -1.211 -2.343", "Ge -1.929 -1.213 0.685", "H 1.055 -0.493 3.261", "H 1.708 1.677 2.415", "H 3.252 -0.189 2.279", "H -1.768 2.268 -1.726", "H 0.607 2.945 -1.332", "H -1.011 2.899 0.570", "H 0.948 -2.688 -2.084", "H 1.795 -0.519 -2.996", "H -0.594 -1.173 -3.344", "H -3.136 -1.164 -0.276", "H -1.616 -2.694 0.992", "H -2.340 -0.528 2.007"], "the reactants' complex": ["Si 1.417 -1.169 1.176", "O 0.301 -0.840 -0.013", "Si -0.875 -1.723 -0.832", "Ge -2.086 -3.103 0.711", "Ge -2.362 -0.233 -1.973", "Ge 0.237 -3.109 -2.442", "O -0.204 3.114 -0.233", "O -1.217 2.253 0.291", "C -0.898 1.709 1.485", "C -2.041 0.905 2.022", "O 0.170 1.879 2.039", "O 3.679 2.028 -0.702", "O 1.181 1.386 -1.586", "O 2.566 3.222 1.487", "H 0.739 -1.236 2.490", "H 2.421 -0.087 1.156", "H 2.062 -2.473 0.890", "H -2.936 -4.119 -0.079", "H -1.106 -3.888 1.611", "H -3.024 -2.282 1.617", "H -3.393 0.409 -1.027", "H -1.597 0.881 -2.712", "H -3.130 -1.069 -3.021", "H 1.192 -4.109 -1.757", "H 1.066 -2.249 -3.421", "H -0.798 -3.911 -3.258", "H 0.346 2.468 -0.802", "H -2.538 1.506 2.800", "H -1.645 -0.006 2.490", "H -2.766 0.654 1.240", "H 3.351 2.493 0.109", "H 4.099 2.717 -1.239", "H 2.121 1.568 -1.329", "H 0.935 0.571 -1.106", "H 3.040 3.050 2.314", "H 1.690 2.792 1.605"], "saddle 1": ["Si 4.036 -1.229 1.054", "O 2.431 -1.529 1.040", "Si 0.857 -0.836 0.743", "Ge 1.190 1.200 1.980", "Ge -0.367 -2.580 1.848", "Ge 1.334 -0.951 -1.697", "O -0.631 -0.231 -0.156", "O -1.927 0.062 0.797", "C -3.061 -0.212 0.190", "C -4.232 -0.154 1.140", "O -3.172 -0.504 -0.998", "O 1.729 2.766 -1.867", "O -2.330 1.287 -2.970", "O -0.675 2.112 -1.205", "H 4.621 -1.690 2.340", "H 4.711 -1.953 -0.055", "H 4.316 0.224 0.903", "H 2.054 0.969 3.247", "H 1.949 2.265 1.147", "H -0.121 1.878 2.443", "H 0.507 -3.831 2.115", "H -0.906 -2.134 3.230", "H -1.598 -3.056 1.039", "H 2.729 -0.293 -1.872", "H 1.497 -2.460 -2.003", "H 0.414 -0.357 -2.782", "H -0.594 1.204 -0.734", "H -5.098 0.279 0.620", "H -4.477 -1.191 1.423", "H -4.001 0.415 2.049", "H 2.162 2.048 -2.358", "H 2.207 2.805 -1.021", "H -2.645 0.559 -2.387", "H -1.891 0.845 -3.714", "H 0.262 2.369 -1.522", "H -1.279 1.901 -2.007"], "the products' complex": ["Si 0.180 -2.725 -0.756", "O -0.431 -1.260 -0.316", "Si -1.355 0.028 -0.764", "Ge -2.956 -0.709 -2.398", "Ge -2.434 0.932 1.174", "Ge 0.623 1.188 -2.959", "O -0.394 1.191 -1.426", "O 0.752 0.289 2.503", "C 1.113 -0.968 2.360", "C 0.247 -1.932 3.117", "O 2.068 -1.323 1.666", "O 0.173 3.520 -0.074", "O 3.144 0.144 -0.410", "O 2.123 2.080 1.243", "H 0.104 -3.642 0.402", "H -0.631 -3.272 -1.873", "H 1.584 -2.581 -1.200", "H -3.824 -1.863 -1.850", "H -3.902 0.449 -2.784", "H -2.272 -1.206 -3.691", "H -3.817 1.485 0.764", "H -2.667 -0.173 2.224", "H -1.649 2.081 1.836", "H -0.317 1.650 -4.080", "H 1.112 -0.253 -3.154", "H 1.745 2.183 -2.658", "H 2.815 -0.437 0.315", "H 0.642 -2.951 3.041", "H 0.178 -1.625 4.171", "H -0.770 -1.896 2.697", "H 1.464 2.653 0.778", "H -0.532 3.685 0.570", "H 4.105 0.022 -0.417", "H -0.125 2.721 -0.567", "H 2.571 1.559 0.536", "H 1.331 0.955 1.980"], "saddle 2": ["Si 3.361 -1.738 2.276", "O 2.512 -1.159 1.017", "Si 0.875 -0.727 0.454", "Ge 1.014 1.411 1.539", "Ge -0.265 -2.514 1.604", "Ge 1.633 -1.043 -1.811", "O -0.749 -0.263 -0.440", "O -1.815 -0.012 0.516", "C -3.031 -0.099 -0.014", "C -4.099 0.065 1.027", "O -3.246 -0.299 -1.203", "O 1.776 2.787 -1.915", "O -1.694 0.793 -3.170", "O -0.757 2.596 -1.724", "H 4.527 -0.857 2.557", "H 2.535 -1.812 3.513", "H 3.881 -3.104 1.993", "H 1.166 1.262 3.077", "H 2.291 2.172 1.086", "H -0.167 2.390 1.310", "H 0.691 -3.698 1.914", "H -0.860 -2.099 2.975", "H -1.444 -3.103 0.790", "H 2.716 0.012 -2.171", "H 2.345 -2.413 -1.943", "H 0.599 -0.986 -2.964", "H -0.939 2.289 -0.815", "H -4.828 0.809 0.675", "H -4.620 -0.900 1.133", "H -3.685 0.365 1.997", "H 2.130 2.973 -1.029", "H 2.169 1.929 -2.157", "H -0.963 0.203 -3.423", "H -2.208 0.283 -2.494", "H 0.274 2.653 -1.810", "H -1.127 1.835 -2.373"], "intermediate 1": ["Si -2.883 -1.044 -2.306", "O -1.950 -0.200 -1.255", "Si -0.375 -0.420 -0.390", "Ge -1.275 0.781 1.497", "Ge -0.457 -2.803 -0.074", "Ge 0.882 0.250 -2.356", "O 1.432 -0.306 0.346", "O 1.522 -0.672 1.749", "C 2.395 -1.666 1.984", "C 2.395 -2.034 3.440", "O 3.069 -2.196 1.122", "O 1.975 2.341 0.433", "O -0.046 3.619 -0.308", "O -1.789 2.495 -1.755", "H -3.425 -0.110 -3.327", "H -2.098 -2.102 -2.995", "H -4.024 -1.689 -1.606", "H -2.384 1.777 1.080", "H -1.963 -0.224 2.459", "H -0.265 1.575 2.356", "H 0.485 -3.557 -1.043", "H -0.049 -3.232 1.354", "H -1.880 -3.368 -0.310", "H 2.134 -0.625 -2.606", "H 1.370 1.717 -2.360", "H -0.026 0.091 -3.602", "H 0.786 3.033 -0.002", "H 1.877 -3.002 3.542", "H 3.433 -2.163 3.776", "H 1.882 -1.285 4.056", "H 1.821 1.355 0.430", "H 2.153 2.573 1.358", "H -0.731 3.096 -0.901", "H -0.518 3.904 0.495", "H -1.539 2.562 -2.690", "H -1.933 1.528 -1.589"], "saddle 3": ["Si -2.731 -1.016 -2.366", "O -1.886 -0.175 -1.232", "Si -0.430 -0.431 -0.231", "Ge -1.498 0.650 1.634", "Ge -0.472 -2.825 -0.011", "Ge 1.011 0.319 -2.141", "O 1.285 -0.193 0.312", "O 1.661 -0.670 1.824", "C 2.544 -1.653 1.827", "C 2.806 -2.151 3.229", "O 3.066 -2.131 0.829", "O 1.501 2.473 0.853", "O 0.110 3.646 -0.871", "O -2.014 2.532 -1.617", "H -3.221 -0.065 -3.394", "H -1.866 -2.035 -3.014", "H -3.897 -1.702 -1.753", "H -2.044 2.054 1.278", "H -2.735 -0.180 2.067", "H -0.624 0.831 2.898", "H 0.466 -3.537 -1.014", "H -0.031 -3.275 1.401", "H -1.891 -3.403 -0.240", "H 1.747 -0.916 -2.712", "H 2.070 1.422 -1.932", "H 0.051 0.826 -3.250", "H 0.663 3.120 -0.140", "H 2.145 -3.016 3.402", "H 3.849 -2.487 3.305", "H 2.589 -1.387 3.987", "H 1.488 1.494 0.695", "H 1.137 2.599 1.743", "H 0.674 3.733 -1.660", "H -0.766 3.136 -1.158", "H -2.013 1.550 -1.480", "H -2.743 2.865 -1.068"]}, "run_times": ["search by a learned potential (OrbMol-v2) plus a model of solvation (36 atoms): 944 s on 32 vCPUs (AMD EPYC).", "convergence of saddles, with the descents to their ends, by B3LYP-D4 in C-PCM water, in PySCF, 4 runs (36 atoms): 2,814 to 4,219 s each on 16 vCPUs (AMD EPYC).", "relaxation of the lowest candidates by B3LYP-D4 in C-PCM water, in PySCF, 4 runs (36 atoms): 1,006 to 8,048 s each on 16 vCPUs (AMD EPYC).", "vibrations by B3LYP-D4 in C-PCM water, in PySCF, 12 runs (36 atoms): 830 to 1,514 s each on 32 vCPUs (AMD EPYC, Intel Xeon).", "def2-TZVPD single points in PySCF, in four functionals in SMD water, and in ωB97M-V also in C-PCM and a vacuum, 6 runs (36 atoms): 1,518 to 2,084 s each on 8 vCPUs (AMD EPYC).", "search by a learned potential (OrbMol-v2) plus a model of solvation, 4 runs (18 to 19 atoms): 148 to 634 s each on 16 vCPUs (AMD EPYC, Intel Xeon).", "relaxation of the lowest candidates by B3LYP-D4 in C-PCM water, in PySCF, 2 runs (18 to 19 atoms): 275 to 334 s each on 8 vCPUs (AMD EPYC).", "vibrations by B3LYP-D4 in C-PCM water, in PySCF, 3 runs (18 to 19 atoms): 214 to 513 s each on 16 vCPUs (AMD EPYC, Intel Xeon).", "relaxation of the lowest candidates by B3LYP-D4 in C-PCM water, in PySCF, 3 runs (8 to 18 atoms): 30 to 246 s each on 4 vCPUs (AMD EPYC).", "search by a learned potential (OrbMol-v2) plus a model of solvation, 2 runs (8 to 9 atoms): 22 to 279 s each on 4 vCPUs (AMD EPYC).", "vibrations by B3LYP-D4 in C-PCM water, in PySCF, 2 runs (8 to 9 atoms): 50 to 58 s each on 4 vCPUs (AMD EPYC).", "def2-TZVPD single points in PySCF, in four functionals in SMD water, and in ωB97M-V also in C-PCM and a vacuum, 5 runs (8 to 19 atoms): 44 to 398 s each on 4 vCPUs (AMD EPYC)."]}